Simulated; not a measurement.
{"material": "amorphous Zr₀.₆Hf₀.₄O₂ on monolayer MoS₂", "family": "amorphous insulators on monolayer channels", "design": {"channel": "MoS2", "host": "Zr", "guest": "Hf", "share": 0.4, "nitrogen": 0}, "what": "one cell of amorphous Zr₀.₆Hf₀.₄O₂", "formula": "Hf13Zr20O66", "method": "Quenched from the melt with the learned potential PET-MAD, which also gave the vibrations, and relaxed with its cell in r²SCAN (our DFT code). The gap with vibrations is from one snapshot, so its difference from the gap at rest is noisy. A gap is at Γ. It passes over one filled level for every 20 anions, and up to as many empty ones that are spread over fewer than ten atoms. The optical permittivity is from r²SCAN in VASP.", "check_against_measurements": {"summary": "This method failed its check, against 20 barriers for holes by photoemission on MoS₂ and WS₂ of one or more layers. A change of insulator was 1.31 eV off (root mean square), where 0.5 was allowed and predicting no change gives 1.28. The values were 1.0 eV off, and the worst, one each of TiO₂ and ZnO, 2.5 eV. Three changes of channel on silica were 0.95 eV off, against 0.57. Six conduction edges by internal photoemission were from 0.4 eV too low to 1.4 eV too high. These figures are from before hydrogen was tethered to the anions in the melt. The channel's gap, which the barrier for electrons subtracts, is unchecked, as are the density, the permittivity and the bonds.", "properties": {}}, "caveats": ["By our own rule, a cell is partly crystallised if its cations' strongest Bragg peak is over half a perfect crystal's. Glassy ones have 0.15 to 0.4 of it, and some lie between.", "The hybrid's gaps of these glasses can miss those of real films by about 2 eV either way. Silica's is 9.9 eV against a measured 8.9 (Afanas'ev and Stesmans, 2000)."], "quench_ps": 13.8, "partly_crystallised": false, "density_g_cm3": 6.915, "optical_permittivity_zz": 4.548, "gap_ev": {"r2scan": 4.239, "hse06": 5.331, "dielectric_dependent_pbe0": 5.812, "dielectric_dependent_pbe0_with_vibrations": 5.534}, "cations": {"Hf": {"anions_around": 6.846, "median_bond_angstrom": 2.122}, "Zr": {"anions_around": 6.6, "median_bond_angstrom": 2.137}}, "largest_force_left_ev_angstrom": 0.038, "structure_from_learned_potential": {"lattice_angstrom": [[10.775, 0.0, 0.0], [0.0, 10.775, 0.0], [0.0, 0.0, 10.775]], "sites_fractional": [["O", 0.0583, 0.0088, 0.8294], ["O", 0.2771, 0.4945, 0.1441], ["O", 0.7949, 0.9951, 0.2865], ["Hf", 0.751, 0.5953, 0.1256], ["Hf", 0.7117, 0.8311, 0.3392], ["O", 0.8834, 0.1814, 0.8207], ["Zr", 0.2067, 0.026, 0.7038], ["Hf", 0.4395, 0.0437, 0.422], ["O", 0.4308, 0.4103, 0.3229], ["O", 0.4455, 0.3168, 0.1023], ["Zr", 0.1075, 0.4797, 0.5115], ["O", 0.7642, 0.4567, 0.2767], ["O", 0.7223, 0.3856, 0.8633], ["Hf", 0.8989, 0.0192, 0.13], ["O", 0.6596, 0.7846, 0.5323], ["O", 0.2332, 0.5351, 0.922], ["O", 0.021, 0.6587, 0.9555], ["Zr", 0.2868, 0.7915, 0.5158], ["O", 0.8977, 0.86, 0.036], ["O", 0.0402, 0.3778, 0.8782], ["Hf", 0.0867, 0.699, 0.7845], ["Zr", 0.001, 0.7155, 0.3438], ["O", 0.6074, 0.6597, 0.3256], ["O", 0.7224, 0.2651, 0.136], ["O", 0.2475, 0.3695, 0.6099], ["O", 0.5221, 0.8996, 0.3264], ["O", 0.8316, 0.2402, 0.3931], ["O", 0.9548, 0.8157, 0.7148], ["Zr", 0.0957, 0.5072, 0.055], ["O", 0.9243, 0.1956, 0.0563], ["Zr", 0.69, 0.8453, 0.9629], ["O", 0.446, 0.7394, 0.6148], ["Hf", 0.8162, 0.437, 0.47], ["O", 0.7398, 0.3246, 0.6375], ["Hf", 0.8861, 0.4017, 0.7638], ["Zr", 0.4106, 0.5029, 0.0182], ["Zr", 0.5547, 0.8891, 0.6652], ["O", 0.3725, 0.9745, 0.5992], ["O", 0.4689, 0.997, 0.0509], ["Zr", 0.828, 0.7128, 0.6183], ["O", 0.5611, 0.2021, 0.8793], ["O", 0.0864, 0.6562, 0.1833], ["Zr", 0.4602, 0.7487, 0.2303], ["Zr", 0.9014, 0.0055, 0.7227], ["Hf", 0.4054, 0.1599, 0.9911], ["Zr", 0.0741, 0.1748, 0.9263], ["O", 0.1947, 0.8246, 0.6745], ["O", 0.1973, 0.802, 0.9119], ["O", 0.1629, 0.2028, 0.7489], ["O", 0.5011, 0.2342, 0.611], ["O", 0.3182, 0.0304, 0.8642], ["O", 0.2939, 0.1425, 0.1604], ["O", 0.5227, 0.8456, 0.8521], ["O", 0.5602, 0.1745, 0.3478], ["O", 0.2191, 0.4031, 0.3894], ["O", 0.7103, 0.5621, 0.5828], ["Zr", 0.597, 0.3553, 0.2499], ["Hf", 0.2787, 0.3247, 0.229], ["O", 0.88, 0.8458, 0.4567], ["O", 0.5913, 0.0222, 0.5369], ["Zr", 0.6733, 0.1952, 0.5046], ["O", 0.034, 0.8863, 0.26], ["O", 0.982, 0.4395, 0.3593], ["O", 0.0273, 0.1237, 0.2864], ["O", 0.245, 0.2643, 0.9529], ["O", 0.1469, 0.5508, 0.6944], ["O", 0.385, 0.6794, 0.3879], ["O", 0.9632, 0.3821, 0.594], ["O", 0.7369, 0.672, 0.9557], ["O", 0.1472, 0.6729, 0.4602], ["O", 0.6432, 0.7988, 0.1443], ["O", 0.902, 0.5852, 0.7456], ["O", 0.0977, 0.3411, 0.1564], ["O", 0.4242, 0.6962, 0.0463], ["O", 0.0476, 0.0246, 0.5783], ["O", 0.5832, 0.5108, 0.1155], ["O", 0.4196, 0.4143, 0.845], ["Hf", 0.2238, 0.3905, 0.794], ["Zr", 0.7387, 0.2136, 0.9597], ["O", 0.9203, 0.6102, 0.4922], ["O", 0.7337, 0.9002, 0.7533], ["O", 0.8159, 0.0803, 0.5726], ["O", 0.2756, 0.932, 0.385], ["Zr", 0.5437, 0.6159, 0.5029], ["O", 0.3171, 0.1845, 0.4025], ["Zr", 0.5685, 0.3558, 0.7401], ["Hf", 0.1876, 0.0154, 0.2365], ["Zr", 0.9311, 0.0433, 0.4288], ["Hf", 0.3669, 0.8684, 0.9645], ["O", 0.4745, 0.4752, 0.6064], ["O", 0.8339, 0.7075, 0.2564], ["O", 0.2695, 0.8647, 0.1413], ["O", 0.9003, 0.4766, 0.0895], ["Hf", 0.386, 0.3416, 0.4928], ["O", 0.0867, 0.0188, 0.0662], ["O", 0.7468, 0.03, 0.0055], ["Zr", 0.0804, 0.806, 0.062], ["Zr", 0.9137, 0.328, 0.219], ["O", 0.6298, 0.3809, 0.4394]]}, "structure_after_r2scan": {"lattice_angstrom": [[10.777, 0.214, -0.292], [0.214, 10.659, 0.22], [-0.292, 0.22, 10.89]], "sites_fractional": [["O", 0.0564, 0.0109, 0.8155], ["O", 0.2725, 0.4913, 0.1299], ["O", 0.7973, 0.993, 0.2812], ["Hf", 0.744, 0.5997, 0.1261], ["Hf", 0.7122, 0.8337, 0.3333], ["O", 0.8757, 0.181, 0.8318], ["Zr", 0.1974, 0.0305, 0.6949], ["Hf", 0.4407, 0.0467, 0.4219], ["O", 0.4354, 0.4121, 0.3157], ["O", 0.4466, 0.3128, 0.1043], ["Zr", 0.1107, 0.4727, 0.5077], ["O", 0.7697, 0.4521, 0.2787], ["O", 0.7161, 0.3955, 0.861], ["Hf", 0.8998, 0.0239, 0.1323], ["O", 0.6691, 0.7839, 0.5433], ["O", 0.2168, 0.5421, 0.9089], ["O", 0.0125, 0.6653, 0.9515], ["Zr", 0.2852, 0.7911, 0.5197], ["O", 0.9017, 0.8826, 0.015], ["O", 0.0337, 0.3777, 0.8786], ["Hf", 0.0921, 0.6914, 0.7863], ["Zr", 0.0063, 0.7163, 0.3326], ["O", 0.6122, 0.6603, 0.3331], ["O", 0.7308, 0.2617, 0.1468], ["O", 0.257, 0.3648, 0.6089], ["O", 0.5256, 0.907, 0.3277], ["O", 0.8314, 0.2243, 0.4111], ["O", 0.9444, 0.8198, 0.7132], ["Zr", 0.0876, 0.5044, 0.0465], ["O", 0.9255, 0.2009, 0.0546], ["Zr", 0.6588, 0.8687, 0.9742], ["O", 0.4514, 0.7352, 0.6146], ["Hf", 0.8231, 0.4235, 0.4666], ["O", 0.7359, 0.3112, 0.6492], ["Hf", 0.8784, 0.4035, 0.7595], ["Zr", 0.4077, 0.5035, 0.0159], ["Zr", 0.5469, 0.8853, 0.6722], ["O", 0.3706, 0.9734, 0.6014], ["O", 0.4824, 0.9808, 0.0432], ["Zr", 0.8459, 0.7042, 0.5989], ["O", 0.5556, 0.2082, 0.8888], ["O", 0.0819, 0.6499, 0.1788], ["Zr", 0.4509, 0.7608, 0.2336], ["Zr", 0.8749, 0.9951, 0.7589], ["Hf", 0.4067, 0.1567, 0.9963], ["Zr", 0.073, 0.1724, 0.9191], ["O", 0.194, 0.8194, 0.6753], ["O", 0.1899, 0.8035, 0.9125], ["O", 0.1539, 0.2085, 0.7464], ["O", 0.5031, 0.2337, 0.6128], ["O", 0.3104, 0.0366, 0.87], ["O", 0.3068, 0.1336, 0.1671], ["O", 0.501, 0.8365, 0.8503], ["O", 0.5633, 0.174, 0.355], ["O", 0.2287, 0.4229, 0.3837], ["O", 0.7308, 0.551, 0.5813], ["Zr", 0.6017, 0.3516, 0.2532], ["Hf", 0.2844, 0.3241, 0.23], ["O", 0.8905, 0.84, 0.4493], ["O", 0.5904, 0.0188, 0.5446], ["Zr", 0.675, 0.1886, 0.5195], ["O", 0.0369, 0.8841, 0.2415], ["O", 0.9898, 0.4023, 0.3699], ["O", 0.0176, 0.1194, 0.2782], ["O", 0.2448, 0.264, 0.9529], ["O", 0.1472, 0.5494, 0.6839], ["O", 0.3898, 0.6858, 0.3909], ["O", 0.9643, 0.3787, 0.6034], ["O", 0.7242, 0.6939, 0.9669], ["O", 0.1515, 0.6733, 0.4576], ["O", 0.6338, 0.7991, 0.1545], ["O", 0.9159, 0.5861, 0.7424], ["O", 0.1012, 0.3381, 0.1598], ["O", 0.4204, 0.693, 0.0527], ["O", 0.0886, 0.0339, 0.5366], ["O", 0.5843, 0.5041, 0.1119], ["O", 0.4121, 0.4218, 0.8412], ["Hf", 0.221, 0.39, 0.7891], ["Zr", 0.739, 0.2261, 0.9687], ["O", 0.9307, 0.5965, 0.4741], ["O", 0.7052, 0.925, 0.7866], ["O", 0.8277, 0.0592, 0.5896], ["O", 0.2829, 0.9321, 0.381], ["Zr", 0.5568, 0.6202, 0.5046], ["O", 0.321, 0.197, 0.398], ["Zr", 0.5622, 0.3539, 0.7434], ["Hf", 0.1871, 0.0158, 0.2316], ["Zr", 0.9322, 0.0449, 0.4345], ["Hf", 0.3571, 0.8662, 0.961], ["O", 0.4819, 0.4785, 0.6026], ["O", 0.8348, 0.7101, 0.2499], ["O", 0.2767, 0.8639, 0.1436], ["O", 0.8966, 0.4788, 0.0904], ["Hf", 0.3912, 0.3525, 0.489], ["O", 0.0918, 0.0239, 0.0591], ["O", 0.7332, 0.0424, 0.0206], ["Zr", 0.0753, 0.8068, 0.0554], ["Zr", 0.9191, 0.323, 0.2179], ["O", 0.6347, 0.3782, 0.441]]}, "run_times": ["r²SCAN and HSE06 on the channel in our DFT code, 2 runs (3 to 12 atoms): 8 to 30 s each on 16 vCPUs (AMD EPYC, Intel Xeon).", "melt, quench and vibrations of the glass with PET-MAD, 6 runs (99 atoms): 1,718 to 1,877 s each on 4 vCPUs (AMD EPYC).", "r²SCAN relaxation of the glass in our DFT code, 6 runs (99 atoms): 141 to 843 s each on 16 vCPUs (AMD EPYC, Intel Xeon).", "levels of the glass in our DFT code, once with HSE06 and twice with dielectric-dependent PBE0, 6 runs (99 atoms): 269 to 452 s each on 16 vCPUs (AMD EPYC).", "melt and quench of the film with PET-MAD, 16 runs (117 atoms): 1,356 to 2,166 s each on 4 vCPUs (AMD EPYC).", "relaxation of the sheet on the film with PET-MAD and D3, 16 runs (153 atoms): 486 to 615 s each on 4 vCPUs (AMD EPYC).", "r²SCAN+rVV10 relaxation of the stack in our DFT code, 16 runs (153 atoms): 66 to 171 s each on 16 vCPUs (AMD EPYC, Intel Xeon)."]}